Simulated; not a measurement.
{"formula": "Ba2Pd3PtSb4", "space_group": "P-4m2", "property": "band gap", "method": {"name": "HSE06, without phonons or spin–orbit coupling", "program": "dft", "known_error": "In our tests HSE06 closed several narrow gaps, of up to 0.3 eV, and an optical one of 0.75 eV. A zero can also be false where the real crystal has a lower symmetry."}, "values": {"band_gap_eV": 0.0, "band_gap_with_spin_orbit_eV": null}, "structure": {"cell": {"a": 4.776, "c": 10.753}, "sites": [["Ba", "2g", 0, 0.5, 0.2446], ["Pd", "1a", 0, 0, 0], ["Pd", "2g", 0, 0.5, 0.6236], ["Pt", "1b", 0.5, 0.5, 0], ["Sb", "1c", 0.5, 0.5, 0.5], ["Sb", "1d", 0, 0, 0.5], ["Sb", "2g", 0, 0.5, 0.8787]], "relaxed_in": "r²SCAN", "starting_structure": "a calculated one from the Alexandria database"}, "ground_state": {"method": "r²SCAN", "program": "dft", "energy_above_hull_meV_per_atom": 13, "band_gap_eV": 0.0, "band_gap_with_spin_orbit_eV": 0.0, "magnetic_order": "none"}, "notes_on_the_results": {"notes": ["HSE06 with spin–orbit coupling wasn't run, since so plain a metal would have no gap with it either."]}, "run_times": {"this_property": ["HSE06 single point with band energies (10 atoms, 64 k-points, bands at 5 k-points): 42 s on 16 vCPUs (AMD EPYC)."]}}